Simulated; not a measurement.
{"formula": "In2TeS2", "space_group": "I4_1md", "property": "refractive index and optical absorption", "method": {"name": "r²SCAN+rVV10 by independent particles, moved to HSE06's gap, without excitons, local fields, phonons or spin–orbit coupling", "program": "dft", "known_error": "In our tests on 54 crystals with direct gaps over 1.2 eV, it missed the refractive index measured below the gap by 3% on average, while Abbe numbers were about a quarter too high, and absorption near the edge was often only half the measured."}, "notes": ["If p, d or f levels of Te form a band edge, spin–orbit coupling mixes them, which can shrink the spread between polarisations.", "The onsets share the error of HSE06's gap. In our tests on 150 semiconductors to which it gave 1 to 4 eV, HSE06 missed the measured gap by 0.3 eV on average, and was up to about 1 eV too narrow in ionic ones.", "The remaining notes are on the crystal's structure and ground state.", "The gap in r²SCAN+rVV10 is typically 20 to 30% too narrow, by our tests."], "caution": "Some of these results are doubtful; see the notes after them.", "structure": {"cell": {"a": 7.529, "c": 10.933}, "sites": [["In", "8b", 0, 0.2285, 0], ["Te", "4a", 0, 0, 0.5844], ["S", "8b", 0, 0.2554, 0.2255]], "relaxed_in": "r²SCAN+rVV10", "starting_structure": "a calculated one, made by putting other elements into a structure from the Materials Project or the Crystallography Open Database and relaxing it with the learned potential PET-OMat"}, "values": {"refractive_index_at_long_wavelengths": 2.42, "electronic_permittivity": 5.87, "refractive_index_at_589_nm": 2.62, "refractive_index_at_589_nm_by_polarisation": {"across c": 2.6, "along c": 2.66}, "birefringence_at_long_wavelengths": 0.066, "birefringence_at_589_nm": 0.057, "abbe_number": null, "onset_of_direct_absorption_at_1_per_μm_eV": 2.55, "onset_above_band_gap_eV": 0.05, "onset_of_direct_absorption_at_10_per_μm_eV": 3.26, "direct_absorption_at_589_nm_per_μm": 0, "efficiency_of_an_ideal_solar_cell_0.5_μm_thick_by_direct_absorption_percent": 10.9}, "ground_state": {"method": "r²SCAN+rVV10", "program": "dft", "energy_above_hull_meV_per_atom": 34, "magnetic_order": "none"}, "notes_on_the_results": {"notes": ["Every transition is moved up by 0.49 eV, which makes the least direct gap 2.52 eV, as in HSE06. That is also its band gap, to within 0.02 eV.", "The transition across r²SCAN+rVV10's least direct gap, at Γ, is allowed: its Kane energy 2|p|²/m is 4.3 eV, as a mean over polarisations (6.5 across c and 0.00 along c). That is summed over the 2 transitions within about 0.03 eV of the lowest.", "Some polarisation reaches 1 per μm at 2.53 eV, and at 3.03 eV all of them do, a spread of 0.50 eV. By axis, it is first reached at 2.53 eV across c and 3.03 eV along c.", "Up to 10 eV, the mean ε₂, smoothed, has peaks of 4.7 at 3.7 eV, 12 at 5.1 eV and 8.7 at 6.0 eV.", "The mean index rises by 0.2341 from 656 to 486 nm, for an Abbe number of 6.9, which doesn't count, since the crystal absorbs at or near those wavelengths.", "Sunlight (AM1.5G) offers 6.1 mA/cm² above the band gap of 2.51 eV, of which a film 500 nm thick on a mirror, with no reflection at its front, absorbs 5.4. With only the radiative loss of a perfect absorber with that gap, a film's efficiency would be 10.9%.", "Spin–orbit coupling, which is left out, narrows the least direct gap by 0.13 eV, and may move the onsets by as much."]}, "run_times": {"this_property": ["HSE06 single point with band energies (10 atoms, 3×3×3 k-mesh, bands at 1 k-point): 22 s on 16 vCPUs (AMD EPYC).", "r²SCAN+rVV10 single point with independent-particle optics, 2 runs (10 atoms, 75 k-points): 16 s (1 k-point for the optics, 20 empty bands) and 84 s (55 empty bands) on 4 vCPUs (AMD EPYC).", "Together these used 13 vCPU-minutes."]}}